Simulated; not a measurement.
{"formula": "Cu2RhSn", "space_group": "P4/mmm", "property": "relaxed structure and formation energy", "method": {"name": "r²SCAN", "program": "dft", "known_error": "On alloys and other crystals with few anions or none in our tests, it missed measured formation enthalpies by 0.05 eV per atom and volumes by 1.5% on average. Its competing phases and elements may have used any of our builds. Put on one zero, their energies agreed within 0.13 meV per atom in nine of ten, but about one magnetic run in fifty ended in another state."}, "notes": ["A learned potential took the relaxation's first steps, and DFT finished it. No distortion of lower symmetry was looked for, except any that an order of spins or orbitals brings, so the crystal may be unstable against one.", "The values with spin–orbit coupling rest on a further run, with no atom moved. All the others leave it out.", "The hull is built from a list of measured and predicted phases of these elements, in the same method. Most of those were relaxed by a learned potential and then loosely by DFT, which in a few left the potential's cell as it was.", "In our tests the cohesive energies of 22 transition metals missed by 0.4 eV per atom on average, and a compound carries its elements' errors in proportion.", "The states at the Fermi level are averaged over about 0.1 eV.", "The formation energy is relative to fcc Cu, fcc Rh and grey Sn.", "Our list of phases has no other structure of this formula, so none was compared.", "r²SCAN puts grey tin, the reference for Sn, about 0.1 eV per atom too far below white tin, the metal (against the real difference in Mehl et al., arXiv:2010.07168). So a metal's formation energy can be about 0.1 eV too high for each Sn atom, as our fit to measured intermetallics also finds, with a wide scatter. That changes its energy above the hull only where elemental Sn is a competing phase."], "values": {"formation_energy_eV_per_atom": -0.146, "energy_above_hull_meV_per_atom": 98, "cohesive_energy_eV_per_atom": 4.27, "band_gap_eV": 0.0, "states_at_fermi_level_per_eV_per_atom": 0.56, "unenhanced_sommerfeld_coefficient_mJ_per_K2_per_mol_of_atoms": 1.33, "density_g_per_cm3": 10.16, "volume_Å3_per_atom": 14.25, "magnetic_order": "none", "formation_energy_with_spin_orbit_eV_per_atom": -0.144, "band_gap_with_spin_orbit_eV": 0.0, "states_at_fermi_level_with_spin_orbit_per_eV_per_atom": 0.56, "dimensions_of_bonding": 3, "is_polar": false, "nearest_neighbours_Å": {"Cu–Cu": 2.7, "Rh–Sn": 2.7}, "neighbours": {"Cu": "4 Cu at 2.70 Å, 4 Rh at 2.73 Å and 4 Sn at 2.73 Å [cuboctahedron]", "Rh": "4 Sn at 2.70 Å and 8 Cu at 2.73 Å [cuboctahedron]", "Sn": "4 Rh at 2.70 Å and 8 Cu at 2.73 Å [cuboctahedron]"}, "shortest_distances_of_other_pairs_Å": {"Rh–Rh": 3.82, "Sn–Sn": 3.82}, "lowest_mixture_of_other_formulas": [{"formula": "RhSn", "space_group": "Pnma", "share_of_atoms": 0.5, "formation_energy_eV_per_atom": -0.488, "structure_is_by_analogy": true}, {"formula": "Cu", "share_of_atoms": 0.5}], "energy_above_that_mixture_meV_per_atom": 98}, "structure": {"cell": {"a": 3.82, "c": 3.906}, "sites": [["Cu", "2e", 0, 0.5, 0.5], ["Rh", "1a", 0, 0, 0], ["Sn", "1c", 0.5, 0.5, 0]], "relaxed_in": "r²SCAN", "before_relaxation": {"source": "a calculated one from the Alexandria database", "space_group": "P4/mmm", "cell": {"a": 3.858, "c": 3.972}, "sites": [["Cu", "2e", 0, 0.5, 0.5], ["Rh", "1a", 0, 0, 0], ["Sn", "1c", 0.5, 0.5, 0]]}}, "notes_on_the_results": {"notes": ["The RhSn in the mixture lies 27 meV per atom below a measured form, which is in space group P2_13 (COD 1538742).", "No lower state came from starting with parallel or opposed spins."]}, "run_times": {"relaxation_and_ground_state": ["The learned potential PET-MAD, first guess at the structure, which DFT may not use (4 atoms): 15 s on 4 vCPUs (AMD EPYC).", "r²SCAN single point, 11 runs: from 5 s (4 atoms, 150 k-points, spin-polarised) to 23 s (8 atoms, 384 k-points, spin-polarised, light settings) on 4 vCPUs (Intel Xeon), summing to 1.9 min.", "r²SCAN relaxation (4 atoms, 640 k-points, 6 steps): 13 s on 4 vCPUs (Intel Xeon).", "r²SCAN relaxation (4 atoms, 3,456 k-points, 5 steps): 15 s on 16 vCPUs (Intel Xeon).", "r²SCAN single point with band energies (4 atoms, 700 k-points, bands at 333 k-points): 9 s on 4 vCPUs (Intel Xeon).", "r²SCAN single point with density of states (4 atoms, 2,662 k-points): 36 s on 4 vCPUs (Intel Xeon).", "r²SCAN+SOC single point with density of states (4 atoms, 2,662 k-points): 14 s on 16 vCPUs (AMD EPYC).", "Together these used 20 vCPU-minutes."]}}